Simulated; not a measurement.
{"formula": "Rb4Cd2PbGe", "space_group": "Amm2", "property": "effective masses", "method": {"name": "r²SCAN without spin–orbit coupling or phonons, as the bare bands' conductivity masses, averaged over each edge's carriers at 300 K", "program": "The DFT code and BoltzTraP2 26.3.1", "known_error": "In our tests against HSE06 with spin–orbit coupling, r²SCAN's mean masses were 8% off for the electrons of 12 semiconductors and 13% off for the holes of nine, which were mostly too light."}, "notes": ["A carrier's mass is the harmonic mean over directions.", "The distance to the next band is the least at one k-point, among the states within 0.1 eV of the edge.", "Spin–orbit coupling on its heavy atoms can change the masses markedly.", "Coordinates of k are in the reciprocal axes of the conventional cell.", "The remaining notes are on the crystal's structure and ground state.", "Without spin–orbit coupling, the gap in r²SCAN of a compound of Pb, Bi or Po can be far wider than the real one, as it is in PbTe and Bi₂Te₃."], "structure": {"cell": {"a": 6.68, "b": 11.292, "c": 8.546}, "sites": [["Rb", "4d", 0, 0.1665, 0], ["Rb", "4e", 0.5, 0.1733, 0.2867], ["Cd", "4c", 0.2624, 0, 0.6619], ["Pb", "2a", 0, 0, 0.4002], ["Ge", "2b", 0.5, 0, 0.9043]], "relaxed_in": "r²SCAN", "starting_structure": "a calculated one from the Open Quantum Materials Database"}, "values": {"electron_mass_mₑ": 0.53, "electron_masses_by_direction_mₑ": {"along a": 0.35, "along b": 0.53, "along c": 1.1}, "electron_density_of_states_mass_mₑ": 0.59, "effective_density_of_conduction_states_at_300_K_per_cm3": 1.1e+19, "conduction_bottom_at": "Γ", "distance_to_the_next_conduction_band_eV": 0.16, "hole_mass_mₑ": 1.3, "hole_masses_by_direction_mₑ": {"along b": 0.74, "along a": 1.3, "along c": 3.4}, "hole_density_of_states_mass_mₑ": 1.5, "effective_density_of_valence_states_at_300_K_per_cm3": 4.4e+19, "valence_top_at": "zone-boundary point k = (0, 1, 0)", "distance_to_the_next_valence_band_eV": 0.46}, "ground_state": {"method": "r²SCAN", "program": "dft", "energy_above_hull_meV_per_atom": 2, "magnetic_order": "none"}, "run_times": {"this_property": ["r²SCAN single point with band energies, 2 runs (8 atoms, 72 k-points): 37 s (bands at 36 k-points) and 66 s (bands at 72 k-points) on 4 vCPUs (Intel Xeon).", "r²SCAN single point with band energies, 4 runs (8 atoms, 72 k-points): from 15 s (bands at 320 k-points) to 39 s (bands at 214 k-points) on 16 vCPUs, summing to 1.9 min.", "BoltzTraP2, band interpolation and Boltzmann transport (8 atoms, 6 bands, 544 irreducible k-points): 12 s on 4 vCPUs (Intel Xeon).", "Together these used 38 vCPU-minutes."]}}